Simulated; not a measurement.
{"title": "Dissociative adsorption, on bare Co(0001): MoO₂Cl₂ dissociates at its bond to O", "sort": "dissociative adsorption", "process": "Steps of this sort occur in chemical vapour and atomic layer deposition. These molecules and this surface are one of many combinations that were calculated for comparison, and need not be a working process.", "equation": "MoO₂Cl₂ → MoOCl₂* + O*", "notation": "A star marks what is bound to the surface.", "surface": "bare Co(0001)", "molecules": ["MoO₂Cl₂, dichlorodioxomolybdenum"], "series": [{"series": "on several surfaces: MoO₂Cl₂ dissociates at its bond to O", "what_changes": "the surface", "here": "bare Co(0001)"}, {"series": "on bare Co(0001): MoO₂Cl₂ dissociates at its bond to L", "what_changes": "which ligand L reacts", "here": "O"}], "method": {"slab": "The slab was cut from the bulk crystal, with 4 atomic layers. The lowest 2 are held at the bulk's places. The cell has r²SCAN+rVV10's own lattice constants. For this record DFT relaxed all but the 32 held atoms of the slab's 64 (Co₆₄), in a periodic cell of 9.85 by 9.85 Å at 120° (0.84 nm²) that is 22.5 Å high.", "dft": "Plane-wave PAW DFT in our DFT code, with a cutoff of 540 eV (around which the plane waves fade out), a 3×3 mesh of k-points shifted from Γ by 0.5 and 0.5 of a step, Gaussian smearing of 0.2 eV and a dipole correction. Each gas is one molecule in a box, at the same cutoff. Structures were converged on r²SCAN+rVV10's own forces, to 0.03 eV/Å unless a doubt says otherwise, by our optimiser, in which a learned potential only chooses the next point. Each energy is then a single point with a search for lower electronic states, magnetic ones included. That search keeps the metal's magnetic order.", "search": "Paths were searched with the potential PET-MAD (PET-MAD-S 1.6, learned from r²SCAN without spin), with D3(BJ) added. From 6 choices of reacting atoms it relaxed 215 poses with the bonds half made, tried to climb from 32 of them to saddles, and drove the bonds from 20 other starts, and found 16 paths, repeats included. The choices were of these sorts: over one Co atom; with the molecule's Mo brought to a Co atom bonded to nine Co, and its O to a Co atom bonded to nine Co; with only the ligand brought to a Co atom bonded to nine Co. A second learned potential made 172 further searches for saddles and relaxed 200 poses of the adsorbed gas. The path that is given began as the second potential's proposal. 4 of the lowest paths were then tried in DFT. The record gives one that runs downhill from the gas if there is one, and otherwise the lowest, preferring those without side reactions. Each saddle has a negative curvature in DFT, and was followed down on both sides. A lower path, or another reaction altogether, may exist. Any barrier between the gas and the path's start wasn't searched for in DFT.", "zero_point_terms": "They are harmonic, from the vibrations of 6 atoms at and around the reacting bonds, with all the others held. Each is for r²SCAN+rVV10's own states, and needn't suit a method whose value is between others.", "warnings": "The optimiser's points go through the program's interface for dynamics, which can warn of a trajectory's energy whenever the search jumps to an unrelated structure. A real change of electronic state at a given structure shows against its single point, and is then listed as a doubt."}, "known_errors": ["This sort of step missed our check against measurements. Against 10 barriers from the gas to the dissociation of H₂, CH₄ and NH₃ on elemental metals, derived from experiments, r²SCAN+rVV10 was off by 0.34 eV on average (55% of their mean size), and too low in 9. Of 24 differences over 0.3 eV between those cases, r²SCAN+rVV10 had the right sign in 24, and was off by 0.26 eV (35%) on average. Most of the references are for a rigid face, where ours relaxes. That of H₂ on Ru is on the way in from the gas, where ours is a later saddle. No precursor was checked.", "In 97 random steps of this kind, searched with one potential, a second search with twice the tries found a path more than 0.1 eV lower, or one with no barrier, in 16, where barriers averaged 0.9 eV. Three slower ones hadn't ended, and neither search can find a mechanism that wasn't among its routes.", "On our structures, mostly of non-metals, VASP's single points repeated 133 of r²SCAN+rVV10's barriers to 0.008 eV on average (1% of their mean size), and 159 reaction energies to 0.012 eV (1%). A finer k-mesh moved such values by under 0.01 eV on average (under 1%), and by 0.17 eV at most.", "Energies are electronic ones, extrapolated to no smearing, with no zero-point, thermal or entropy terms and no spin–orbit coupling. They hold for this slab and coverage, and the slab's size wasn't varied for this case."], "doubts": ["Some of these results are doubtful; see the notes after them."], "reacting_bonds": {"site_and_mechanism": "with only the ligand brought to a Co atom bonded to nine Co", "bonds_to_break": ["Mo65–O67"], "pairs_that_the_search_drew_together": ["O67–Co52"]}, "outcome": "Two saddles were found on the path.", "values": [{"quantity": "barrier, with further reactions", "definition": "The energy of saddle 2 less that of intermediate 1. It's the path's largest rise from a minimum to a later saddle. It isn't that of the equation as written, since other bonds have changed too (in intermediate 1, Co50–Cl68, Co51–Mo65, Co51–Cl68, Co52–Mo65, Co62–Cl68 and Co63–Mo65 formed, and Mo65–Cl68 parted).", "eV": {"r²SCAN+rVV10": 0.98, "rev-vdW-DF2": 0.74, "RPBE": 0.87}, "agreement": "The slab's 2 methods with dispersion span 0.24 eV, or 24% of r²SCAN+rVV10's value.", "zero_point_term_to_add_eV": {"r²SCAN+rVV10": -0.02}}, {"quantity": "saddle's energy from the gas", "definition": "The energy of saddle 2 less that of the reactants apart. It's negative where the saddle lies below the gas's level.", "eV": {"r²SCAN+rVV10": -1.96, "rev-vdW-DF2": -1.6, "RPBE": 0.29}, "zero_point_term_to_add_eV": {"r²SCAN+rVV10": -0.02}}, {"quantity": "reverse barrier, out of an earlier well, with further reactions", "definition": "The energy of saddle 1 less that of intermediate 1. It's the largest such rise on the way back from the path's end. Intermediate 1 comes before the step's own change is complete, and from the path's end back to it the largest rise is only 0.25 eV in r²SCAN+rVV10. It isn't that of the equation as written, since other bonds have changed too (in intermediate 1, Co50–Cl68, Co51–Mo65, Co51–Cl68, Co52–Mo65, Co62–Cl68 and Co63–Mo65 formed, and Mo65–Cl68 parted).", "eV": {"r²SCAN+rVV10": 0.37, "rev-vdW-DF2": 0.26, "RPBE": 0.47}, "agreement": "The slab's 2 methods with dispersion span 0.11 eV, or 30% of r²SCAN+rVV10's value.", "zero_point_term_to_add_eV": {"r²SCAN+rVV10": -0.01}}, {"quantity": "adsorption energy", "definition": "The energy of the path's start less that of the reactants apart. It's negative where the gas binds, before it reacts. Only places near the reacting sites were searched.", "eV": {"r²SCAN+rVV10": -2.61, "rev-vdW-DF2": -2.13, "RPBE": -0.14}, "zero_point_term_to_add_eV": {"r²SCAN+rVV10": -0.01}}, {"quantity": "reaction energy", "definition": "The energy of the path's end less that of the reactants apart. It's negative where the step releases energy. The product is the minimum in which this path ends, and may not be the lowest.", "eV": {"r²SCAN+rVV10": -2.2, "rev-vdW-DF2": -1.78, "RPBE": -0.02}, "zero_point_term_to_add_eV": {"r²SCAN+rVV10": -0.01}}, {"quantity": "reaction energy to the lowest product found", "definition": "The same equation's energy, to the lowest product of a separate search over sites and conformers, which a learned potential proposed and DFT relaxed. No path to that product was calculated. This case's series take this value. Its route or site, before it relaxed: with the molecule's Mo brought to a Co atom bonded to nine Co, and its O to a Co atom bonded to nine Co. In it Mo65 is bonded to O67, Co51, Cl69, Cl68, Co55, Co50 and Co56; O66 is bonded to Co64, Co49 and Co52.", "eV": {"r²SCAN+rVV10": -2.31, "rev-vdW-DF2": -1.91, "RPBE": -0.13}}], "notes": ["In the potential, 1 of the 16 paths that were found reached the product with no saddle.", "No rate is given, since the barrier or the vibrations that were calculated don't support one."], "states": {"about": "All of these are r²SCAN+rVV10's, unless a key names another method. An atom's number is its place in the cell, and a bonded neighbour is any atom within about 1.3 times the sum of the covalent radii, which at a saddle can be a mere contact. Energies count from the surface before the step, with any arriving gas far away. An imaginary wavenumber is from DFT's curvature along a direction that the optimiser's model gave, so its size is a lower limit. Atoms' moments are Hirshfeld's. Where a molecule has no bound empty level, its LUMO is a state of its box. A d band's centre is taken from 10 eV below the Fermi level to 5 eV above. The dipole is the whole cell's, and is positive where its positive end is on top.", "in_order": [{"state": "the surface before the step", "is": "a minimum", "bonded_neighbours_Å": {"Co52": "9 Co at 2.39 to 2.46"}, "bader_charges_e": {"Co52": -0.02}, "moments_muB": {"cell": 114.57, "Co52": 1.8}, "work_function_eV": 5.11, "d_band_centres_from_the_fermi_level_eV": {"Co52": -1.72}, "cell's_moment_by_method_muB": {"r²SCAN+rVV10": 114.6, "rev-vdW-DF2": 106.6, "RPBE": 107.5}, "dipole_e_Å": 0.02}, {"state": "the arriving gas", "is": "a molecule of MoO₂Cl₂", "lengths_Å": {"Mo65–O67": 1.68}, "bonded_neighbours_Å": {"Mo65": "O66 1.68, O67 1.68, Cl69 2.25, Cl68 2.25", "O67": "Mo65 1.68"}, "bader_charges_e": {"Mo65": 2.46, "O67": -0.75}, "homo_lumo_gap_eV": {"r²SCAN+rVV10": 4.18}}, {"state": "the path's start", "is": "a minimum", "energy_eV": -2.61, "lengths_Å": {"Mo65–O67": 1.95, "O67–Co52": 2.03}, "bonded_neighbours_Å": {"Co52": "O67 2.03, 9 Co at 2.28 to 2.59, Mo65 2.36", "Mo65": "O66 1.75, O67 1.95, Co52 2.36, Co63 2.56, Co51 2.58, Cl68 2.41, Cl69 2.66", "O67": "Mo65 1.95, Co49 2.01, Co64 2.02, Co52 2.03"}, "bader_charges_e": {"Co52": 0.09, "Mo65": 1.65, "O67": -1.09, "sum over the atoms from the gas": -1.52}, "moments_muB": {"cell": 114.72, "Co52": 1.62, "Mo65": -0.53, "O67": 0.05}, "work_function_eV": 4.87, "dipole_e_Å": 0.13, "other_bonds_since_the_reactants": "Co49–O67, Co51–Mo65, Co51–Cl68, Co52–Mo65, Co53–Cl69, Co56–Cl69, Co63–Mo65, Co63–O66 and 1 more formed"}, {"state": "saddle 1", "is": "a saddle", "energy_eV": -2.57, "lengths_Å": {"Mo65–O67": 1.95, "O67–Co52": 1.98}, "imaginary_wavenumber_per_cm": 38, "bonded_neighbours_Å": {"Co52": "O67 1.98, 9 Co at 2.29 to 2.60, Mo65 2.34", "Mo65": "O66 1.75, O67 1.95, Co52 2.34, Co51 2.52, Co63 2.62, Cl69 2.48, Cl68 2.55", "O67": "Mo65 1.95, Co52 1.98, Co49 2.05, Co64 2.07"}, "bader_charges_e": {"Co52": 0.08, "Mo65": 1.68, "O67": -1.08, "sum over the atoms from the gas": -1.5}, "moments_muB": {"cell": 114.66, "Co52": 1.57, "Mo65": -0.51, "O67": 0.04}, "work_function_eV": 4.96, "dipole_e_Å": 0.09, "other_bonds_since_the_reactants": "Co49–O67, Co51–Mo65, Co51–Cl68, Co52–Mo65, Co56–Cl69, Co63–Mo65, Co63–O66 and Co64–O67 formed"}, {"state": "intermediate 1", "is": "a minimum", "energy_eV": -2.94, "lengths_Å": {"Mo65–O67": 1.88, "O67–Co52": 2.03}, "bonded_neighbours_Å": {"Co52": "O67 2.03, 9 Co at 2.34 to 2.64, Mo65 2.37", "Mo65": "O66 1.74, O67 1.88, Cl69 2.27, Co52 2.37, Co51 2.63, Co63 2.67", "O67": "Mo65 1.88, Co52 2.03, Co49 2.08, Co64 2.09"}, "bader_charges_e": {"Co52": 0.02, "Mo65": 1.74, "O67": -1.07, "sum over the atoms from the gas": -1.32}, "moments_muB": {"cell": 114.66, "Co52": 1.55, "Mo65": -0.39, "O67": 0.03}, "work_function_eV": 5.14, "dipole_e_Å": 0.01, "other_bonds_since_the_reactants": "Co49–O67, Co50–Cl68, Co51–Mo65, Co51–Cl68, Co52–Mo65, Co62–Cl68, Co63–Mo65, Co63–O66 and 1 more formed, and Mo65–Cl68 parted"}, {"state": "saddle 2", "is": "a saddle", "energy_eV": -1.96, "lengths_Å": {"Mo65–O67": 2.68, "O67–Co52": 1.86}, "imaginary_wavenumber_per_cm": 72, "bonded_neighbours_Å": {"Co52": "O67 1.86, 9 Co at 2.34 to 2.57, Mo65 2.53", "Mo65": "O66 1.73, Co51 2.37, Co52 2.53, Co63 2.70, Co56 2.98, Cl69 2.40, Cl68 2.43", "O67": "Co52 1.86, Co49 1.91, Co64 1.92"}, "bader_charges_e": {"Co52": 0.19, "Mo65": 1.53, "O67": -1.05, "sum over the atoms from the gas": -1.56}, "moments_muB": {"cell": 115.55, "Co52": 1.7, "Mo65": 0.18, "O67": 0.19}, "work_function_eV": 5.11, "dipole_e_Å": 0.03, "other_bonds_since_the_reactants": "Co49–O67, Co50–Cl68, Co51–Mo65, Co52–Mo65, Co56–Mo65, Co56–Cl69, Co63–Mo65, Co63–O66 and 1 more formed"}, {"state": "the path's end", "is": "a minimum", "energy_eV": -2.2, "lengths_Å": {"Mo65–O67": 3.79, "O67–Co52": 1.86}, "bonded_neighbours_Å": {"Co52": "O67 1.86, 9 Co at 2.38 to 2.56", "Mo65": "O66 1.72, Co51 2.23, Co63 2.91, Co50 3.09, Co62 3.12, Cl68 2.33, Cl69 2.33", "O67": "Co49 1.85, Co64 1.86, Co52 1.86"}, "bader_charges_e": {"Co52": 0.3, "Mo65": 1.58, "O67": -1.02, "sum over the atoms from the gas": -1.43}, "moments_muB": {"cell": 115.5, "Co52": 1.88, "Mo65": 0.07, "O67": 0.24}, "work_function_eV": 4.94, "dipole_e_Å": 0.1, "other_bonds_since_the_reactants": "Co49–O67, Co50–Mo65, Co50–Cl68, Co51–Mo65, Co56–Cl69, Co62–Mo65, Co63–Mo65, Co63–O66 and 1 more formed"}]}, "structures": {"about": "Positions in Å of the reacting groups and the atoms that hold them, with the vacuum along +z. The slab is periodic in its plane, so two bonded atoms may be printed a cell apart. The minima and saddles are r²SCAN+rVV10's.", "the path's start": "Co49 -3.68 9.27 12.08; Co50 0.02 2.84 11.97; Co51 -1.19 4.97 12.16; Co52 -2.46 7.10 11.81; Co53 -1.20 9.27 12.07; Co56 0.02 7.17 12.07; Co62 -2.46 2.85 11.95; Co63 -3.75 4.88 12.18; Co64 -4.95 7.12 12.04; Mo65 -2.52 6.21 13.99; O66 -3.79 5.02 14.18; O67 -3.57 7.73 13.38; Cl68 -0.66 4.75 14.47; Cl69 -0.69 8.13 14.19", "saddle 1": "Co49 -3.68 9.27 12.09; Co50 0.02 2.85 12.03; Co51 -1.21 4.98 12.07; Co52 -2.45 7.11 11.80; Co53 -1.21 9.27 11.97; Co56 0.00 7.17 12.13; Co62 -2.47 2.83 11.95; Co63 -3.75 4.89 12.15; Co64 -4.93 7.12 12.06; Mo65 -2.37 6.19 13.95; O66 -3.64 5.01 14.15; O67 -3.47 7.70 13.39; Cl68 -0.63 4.34 14.24; Cl69 -0.47 7.71 14.47", "saddle 2": "Co49 -3.69 9.29 12.11; Co50 0.00 2.89 12.15; Co51 -1.22 4.97 11.85; Co52 -2.44 7.13 11.91; Co53 -1.21 9.28 11.95; Co56 -0.02 7.13 12.17; Co62 -2.47 2.84 11.95; Co63 -3.75 4.93 12.12; Co64 -4.95 7.13 12.08; Mo65 -1.96 5.75 13.97; O66 -3.56 5.11 14.14; O67 -3.57 7.76 13.25; Cl68 -0.59 3.79 14.40; Cl69 -0.36 7.43 14.58", "the path's end": "Co49 -3.69 9.30 12.06; Co50 -0.03 2.87 12.19; Co51 -1.21 4.99 11.82; Co52 -2.43 7.11 12.01; Co53 -1.21 9.28 11.95; Co56 0.00 7.10 12.16; Co62 -2.47 2.83 11.94; Co63 -3.70 4.92 12.19; Co64 -4.99 7.10 12.06; Mo65 -1.45 4.89 14.04; O66 -3.17 4.83 14.19; O67 -3.69 7.83 13.18; Cl68 -0.31 2.96 14.65; Cl69 -0.38 6.86 14.65"}, "notes_on_the_results": {"doubts": ["By intermediate 1, Co50–Cl68, Co51–Mo65, Co51–Cl68, Co52–Mo65, Co62–Cl68 and Co63–Mo65 formed, and Mo65–Cl68 parted too. The equation doesn't show that, and the energies include it.", "The barrier counts from intermediate 1, in which a bond has already changed, and which lies 0.33 eV below the whole adsorbed gas."]}, "run_times": ["search for the step's paths with the learned potential PET-MAD and D3(BJ) (69 atoms): 1,737 s on 16 vCPUs (Intel Xeon).", "first guesses at the step's saddles with the learned potential PET-MAD and D3(BJ) (69 atoms): 367 s on 16 vCPUs (AMD EPYC).", "searches for saddles and their ends with a learned potential, and not DFT, 3 runs (69 atoms): 23 to 142 s each on one shared H100.", "turning groups about their bonds, with no energies: 1 s on 4 vCPUs (AMD EPYC).", "relaxations with a learned potential, and not DFT, 2 runs (69 atoms): 39 s each on one shared H100.", "checks of the proposed structures with the learned potential PET-MAD and D3(BJ), 2 runs (69 atoms): 19 to 117 s each on 8 vCPUs (AMD EPYC, Intel Xeon).", "r²SCAN+rVV10 relaxation in our DFT code, with the learned potential PET-OMat choosing the steps (64 atoms): 409 s on 16 vCPUs (AMD EPYC).", "r²SCAN+rVV10 single point in our DFT code, with a search for lower electronic states, 14 runs (64 to 69 atoms): 290 to 1,452 s each on 16 vCPUs (AMD EPYC, Intel Xeon).", "r²SCAN+rVV10 relaxation of a molecule in our DFT code, with the learned potential PET-MAD choosing the steps (5 atoms): 17 s on 8 vCPUs (AMD EPYC).", "r²SCAN+rVV10 single point of a molecule in our DFT code, with a search for lower electronic states (5 atoms): 25 s on 8 vCPUs (AMD EPYC).", "r²SCAN+rVV10 search for saddles and their ends in our DFT code, with the learned potential PET-MAD choosing the steps (69 atoms): 29,095 s on 16 vCPUs (AMD EPYC).", "r²SCAN+rVV10 relaxation in our DFT code, with the learned potential PET-MAD choosing the steps, 8 runs (69 atoms): 480 to 1,099 s each on 16 vCPUs (AMD EPYC).", "search for the lowest product with the learned potential PET-MAD and D3(BJ) (69 atoms): 271 s on 16 vCPUs (AMD EPYC).", "rev-vdW-DF2 single point in our DFT code, with a search for lower electronic states, 2 runs (64 to 69 atoms): 414 to 475 s each on 16 vCPUs (Intel Xeon).", "RPBE single point in our DFT code, with a search for lower electronic states, 2 runs (64 to 69 atoms): 478 to 512 s each on 16 vCPUs (Intel Xeon).", "rev-vdW-DF2 single point of a molecule in our DFT code, with a search for lower electronic states (5 atoms): 18 s on 8 vCPUs (AMD EPYC).", "RPBE single point of a molecule in our DFT code, with a search for lower electronic states (5 atoms): 9 s on 8 vCPUs (AMD EPYC).", "rev-vdW-DF2 single points on 5 structures in our DFT code, with a search for lower electronic states (69 atoms): 1,133 s on 16 vCPUs (AMD EPYC).", "RPBE single points on 5 structures in our DFT code, with a search for lower electronic states (69 atoms): 5,835 s on 16 vCPUs (Intel Xeon).", "r²SCAN+rVV10 force constants by finite differences in our DFT code, 6 runs (64 to 69 atoms): 1,345 to 5,240 s each on 16 vCPUs (AMD EPYC, Intel Xeon).", "r²SCAN+rVV10 force constants by finite differences in our DFT code (5 atoms): 70 s on 8 vCPUs (AMD EPYC)."]}